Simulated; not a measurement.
{"formula": "Rh2CrGa", "space_group": "Fm-3m", "property": "Bader charges", "method": {"name": "r²SCAN, with Bader's analysis of the density", "program": "our DFT code", "known_error": "In our tests on over 100 crystals, our DFT code's and VASP's mean charges of an element differed by 0.01 e in the median, and by about 0.3 e at most, in perchlorates, where our DFT code's match a calculation with all the electrons."}, "notes": ["A Bader charge is not an oxidation state: in a salt it's usually smaller, and in an alloy it also counts how the atoms share the space.", "Our own script averages the atoms' charges, and gives any maximum of the density on a bond between two like atoms of a non-metal or metalloid to those atoms.", "Electrons between the atoms, as in an electride, count as an atom's unless the density has a maximum there.", "The remaining notes are on the crystal's structure and ground state.", "r²SCAN can give a metal moments that are too large, or that the real one lacks, and can choose the wrong order."], "structure": {"cell": {"a": 6.018}, "sites": [["Rh", "8c", 0.25, 0.25, 0.25], ["Cr", "4a", 0, 0, 0], ["Ga", "4b", 0.5, 0.5, 0.5]], "relaxed_in": "r²SCAN", "starting_structure": "a calculated one from the Open Quantum Materials Database"}, "values": {"mean_charges_e": {"Rh": -0.75, "Cr": 0.98, "Ga": 0.51}, "mean_basin_volumes_Å3": {"Rh": 16.7, "Cr": 9.8, "Ga": 11.3}}, "ground_state": {"method": "r²SCAN", "program": "our DFT code", "energy_above_hull_meV_per_atom": 0, "magnetic_order": "antiferromagnetic"}, "run_times": {"this_property": ["Our DFT code, r²SCAN single point with Bader charges (8 atoms, 864 k-points, spin-polarised): 34 s on 4 vCPUs (AMD EPYC)."]}}